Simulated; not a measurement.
{"formula": "Y4SnBiN", "space_group": "Cmcm", "property": "relaxed structure and formation energy", "method": {"name": "r²SCAN+rVV10", "program": "our DFT code", "known_error": "On compounds with a large volume per atom in our tests, it missed measured formation enthalpies by 0.06 eV per atom and volumes by 1.7% on average. Its competing phases and elements may have used any of our builds. Put on one zero, their energies agreed within 0.13 meV per atom in nine of ten, but about one magnetic run in fifty ended in another state."}, "notes": ["A learned potential took the relaxation's first steps, and DFT finished it. No distortion of lower symmetry was looked for, except any that an order of spins or orbitals brings, so the crystal may be unstable against one.", "The values with spin–orbit coupling rest on a further run, with no atom moved and the spins started along c. All the others leave it out. In our tests on six compounds, our DFT code and VASP differed by 0.01 eV per atom on average in the coupling's effect on the formation energy.", "The hull is built from a list of measured and predicted phases of these elements, in the same method. Most of those were relaxed by a learned potential and then loosely by DFT, which in a few left the potential's cell as it was.", "In our tests the cohesive energies of 22 transition metals missed by 0.4 eV per atom on average, and a compound carries its elements' errors in proportion.", "Without spin–orbit coupling, which lowers free atoms of Tl, Pb, Bi and Po, the cohesive energy is too high.", "The states at the Fermi level are averaged over about 0.1 eV.", "A label such as Y1 counts that element's sites, in the structure's order.", "Our list of phases has no other structure of this formula, so none was compared."], "caution": "Some of these results are doubtful; see the notes after them.", "structure": {"cell": {"a": 6.58, "b": 16.181, "c": 6.585}, "sites": [["Y", "4c", 0, 0.0852, 0.25], ["Y", "4c", 0, 0.4106, 0.25], ["Y", "8d", 0.25, 0.25, 0], ["Sn", "4c", 0, 0.8915, 0.25], ["Bi", "4c", 0, 0.6061, 0.25], ["N", "4c", 0, 0.2511, 0.25]], "relaxed_in": "r²SCAN+rVV10", "before_relaxation": {"source": "a calculated one from the Alexandria database", "space_group": "Cmcm", "cell": {"a": 6.667, "b": 16.166, "c": 6.662}, "sites": [["Y", "4c", 0, 0.0887, 0.25], ["Y", "4c", 0, 0.4072, 0.25], ["Y", "8d", 0.25, 0.25, 0], ["Sn", "4c", 0, 0.8924, 0.25], ["Bi", "4c", 0, 0.6046, 0.25], ["N", "4c", 0, 0.2492, 0.25]]}}, "values": {"formation_energy_eV_per_atom": -1.175, "energy_above_hull_meV_per_atom": 80, "cohesive_energy_eV_per_atom": 5.2, "band_gap_eV": 0.0, "states_at_fermi_level_per_eV_per_atom": 0.41, "unenhanced_sommerfeld_coefficient_mJ_per_K2_per_mol_of_atoms": 0.98, "density_g_per_cm3": 6.61, "volume_Å3_per_atom": 25.04, "magnetic_order": "ferromagnetic", "kind_of_order_is_decided_in_this_method": true, "net_moment_μB_per_formula_unit": 1.56, "formation_energy_with_spin_orbit_eV_per_atom": -1.164, "band_gap_with_spin_orbit_eV": 0.0, "states_at_fermi_level_with_spin_orbit_per_eV_per_atom": 0.42, "dimensions_of_bonding": 3, "is_polar": false, "nearest_neighbours_Å": {"Y–N": 2.33, "Y–Sn": 3.13, "Y–Bi": 3.16}, "neighbours": {"Y1": "1 N at 2.68 Å, 3 Sn (1 at 3.13 and 2 at 3.31 Å), 2 Bi at 3.31 Å and 4 Y at 3.54 Å", "Y2": "1 N at 2.58 Å, 3 Bi (1 at 3.16 and 2 at 3.30 Å), 2 Sn at 3.30 Å and 4 Y at 3.49 Å", "Y3": "2 N at 2.33 Å (180° apart), 2 Sn at 3.26 Å, 8 Y (4 at 3.29, 2 at 3.49 and 2 at 3.54 Å) and 2 Bi at 3.29 Å", "Sn": "9 Y at 3.13 to 3.31 Å", "Bi": "9 Y at 3.16 to 3.31 Å", "N": "6 Y (4 at 2.33, 1 at 2.58 and 1 at 2.68 Å) [NY₆ octahedron, uneven bonds]"}, "lowest_mixture_of_other_formulas": [{"formula": "Y5Sn3", "space_group": "P6_3/mcm", "share_of_atoms": 0.381, "formation_energy_eV_per_atom": -0.895, "structure_is_from": "the Materials Project"}, {"formula": "YN", "space_group": "Fm-3m", "share_of_atoms": 0.286, "formation_energy_eV_per_atom": -2.035, "structure_is_from": "the Materials Project"}, {"formula": "Y5Bi3", "space_group": "Pnma", "share_of_atoms": 0.191, "formation_energy_eV_per_atom": -0.889, "structure_is_from": "the Materials Project"}, {"formula": "YBi", "space_group": "Fm-3m", "share_of_atoms": 0.143, "formation_energy_eV_per_atom": -1.141, "structure_is_from": "the Materials Project"}], "energy_above_that_mixture_meV_per_atom": 80}, "notes_on_the_results": {"notes": ["The formation energy is relative to hcp Y (ferromagnetic in r²SCAN+rVV10, unlike the real metal; the moments lower that metal by about 40 meV per Y atom), grey Sn, rhombohedral Bi and N₂ molecules.", "DFT often gives a metal weak moments that the real one lacks, so this one's may not be real."]}, "run_times": {"relaxation_and_ground_state": ["The learned potential PET-MAD, first guess at the structure, which DFT may not use (14 atoms): 12 s on 4 vCPUs (Intel Xeon).", "Our DFT code, r²SCAN+rVV10 single point, 2 runs (14 atoms): 22 s (120 k-points, light settings) and 23 s (36 k-points, spin-polarised) on 4 vCPUs (Intel Xeon).", "Our DFT code, r²SCAN+rVV10 single point, 23 runs: from 9 s (14 atoms, 144 k-points, spin-polarised, light settings) to 4.1 min (28 atoms, 72 k-points, spin-polarised, light settings) on 16 vCPUs, summing to 18 min.", "Our DFT code, r²SCAN+rVV10 relaxation, 2 runs (14 atoms): 17 s (120 k-points, spin-polarised, 4 steps) and 30 s (270 k-points, 5 steps) on 16 vCPUs.", "Our DFT code, r²SCAN+rVV10 single point with band energies (14 atoms, 270 k-points, bands at 128 k-points, spin-polarised): 35 s on 16 vCPUs (AMD EPYC).", "Our DFT code, r²SCAN+rVV10 single point with density of states (14 atoms, 75 k-points, 600-point k-mesh for the density of states, spin-polarised): 27 s on 16 vCPUs (AMD EPYC).", "Our DFT code, r²SCAN+rVV10+SOC single point with density of states (14 atoms, 75 k-points, 600-point k-mesh for the density of states): 81 s on 16 vCPUs (AMD EPYC).", "Together these used 5.8 vCPU-hours."]}}